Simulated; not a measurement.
{"formula": "Y2O3", "space_group": "Ia-3", "property": "point defect", "of": {"defect": "C on Y's site", "site": ["Y", "24d", 0.2826, 0, 0.25]}, "method": {"name": "HSE06 supercell at one k-point, with the atoms relaxed from where r²SCAN left them after a search in PBEsol, and corrected for its size, with r²SCAN's changes of energy in a larger supercell of 160 atoms", "program": "VASP 6.6.1, with our DFT code for the band gap and the permittivities, and pydefect 0.10.1 for the correction", "known_error": "This sort of defect wasn't checked systematically, but donors' levels deeper than 0.1 eV were 0.3 eV from measured ones on average, and anion vacancies' 0.5 eV; those tests had no larger supercell and no relaxation in the hybrid. This method failed a later check on impurities of many sorts, though it would have passed without the cases in Ge. It missed 11 of 52 measured levels, and we allowed at most a fifth. With each missed one put at a band edge, it was off by 17% of the gap on average, and a guess of mid-gap by 24%. That leaves out 54 more, which it hadn't settled or hadn't been run for. Of the 33 in hosts other than Ge it missed 2, and was off by 9%, against that guess's 24%."}, "notes": ["The remaining notes are on the crystal's structure and ground state.", "The gap in r²SCAN is typically 20 to 30% too narrow, by our tests."], "caution": "Some of these results are doubtful; see the notes after them.", "structure": {"cell": {"a": 10.61}, "sites": [["Y", "8a", 0, 0, 0], ["Y", "24d", 0.2826, 0, 0.25], ["O", "48e", 0.0983, 0.1408, 0.6299]], "relaxed_in": "r²SCAN", "starting_structure": "a measured one from the Crystallography Open Database"}, "values": {"host_band_gap_eV": 5.65, "stable_charges": [1, -1, -2, -3], "transition_levels": [{"charges": "+1/-1", "above_valence_band_eV": 3.68, "below_conduction_band_eV": 1.98}, {"charges": "-1/-2", "above_valence_band_eV": 5.18, "below_conduction_band_eV": 0.47}, {"charges": "-2/-3", "above_valence_band_eV": 5.2, "below_conduction_band_eV": 0.45}], "capture_of_a_carrier": {"charge_before": -2, "captures": "hole", "zero_phonon_line_eV": 5.18, "relaxation_energy_eV": 1.46, "mean_phonon_energy_meV": 97, "huang_rhys_factor": 15.1, "classical_barrier_to_nonradiative_capture_eV": 2.37, "emission_peak_if_radiative_eV": 3.72, "emission_width_at_300_K_eV": 0.91}}, "ground_state": {"method": "r²SCAN", "program": "our DFT code", "energy_above_hull_meV_per_atom": 0, "magnetic_order": "none"}, "notes_on_the_results": {"notes": ["Charges from +1 to −3 were calculated, in a supercell of 80 atoms whose images lie 10.6 Å apart. There, at one mean-value k-point, away from Γ, VASP relaxed 48 defect structures with PBEsol, and then, with r²SCAN, the best at each charge that the defect held. A relaxation stops, often at its first step in the second functional, once it is predicted to gain under 4 meV more in the first or 8 meV in the second, and that gain is counted. One that runs out of steps may have up to 50 meV left. The size correction (after Kumagai and Oba) uses a static permittivity of 12.8. Each of two sites of Y had its own search through the charges. The numbers here are for the site Y2, on which the defect costs least in r²SCAN, to within 0.05 eV, at a charge of −1.", "VASP then relaxed the perfect cell and five of the defect's structures in HSE06, on the same lattice. The perfect cell's atoms moved by up to 0.01 Å, which gained 0.01 eV, and the defect's structures were given the same moves beforehand. The valence-band top is the perfect cell's highest level, moved by r²SCAN's step from its k-point to the true top, and the gap of 5.7 eV is HSE06's by our DFT code.", "With r²SCAN, VASP also relaxed the states that are stable or nearly so in a larger supercell, of 160 atoms whose images lie 15.0 Å apart, and corrected them likewise. That changed their energies by +0.05 eV at +1, +0.07 eV at 0, +0.02 eV at −1, +0.01 eV at −2 and 0.00 eV at −3. HSE06 wasn't run in that cell, and its energies at those charges are given the same changes.", "As the Fermi level rises through the gap, the defect's charge goes from +1 to −1, then −2, then −3. (+1/−1) lies 3.68 eV above the valence-band top and 1.98 eV below the conduction-band bottom. It takes more than one electron at once (negative U), and there the charge 0 lies 0.74 eV higher. (−1/−2) lies 5.18 eV above the valence-band top and 0.47 eV below the conduction-band bottom. (−2/−3) lies 5.20 eV above the valence-band top and 0.45 eV below the conduction-band bottom.", "Counting from the valence-band top, the study from r²SCAN's energies, in the same gap, has (+1/−1) at 3.55 eV; (−1/−2) at 5.03 eV; (−2/−3) at 5.12 eV.", "At a charge of +1, it has 3 O at 1.28 to 1.32 Å, where Y had 6 O at 2.25 to 2.33 Å (of which 3 O are now 3.35 to 3.65 Å away), and lies 1.2 Å off the site, and one O atom has moved 1.2 Å off its site. At a charge of −1, it has 2 O at 1.31 Å, where Y had 6 O at 2.25 to 2.33 Å (of which 4 O are now 3.28 to 4.04 Å away), and lies 1.8 Å off the site. At a charge of −2, with one unpaired electron and 48% of the atoms' spin on one C, it has 2 O at 1.39 Å, where Y had 6 O at 2.25 to 2.33 Å (of which 4 O are now 3.54 to 4.18 Å away), and lies 2.0 Å off the site. At a charge of −3, it has 2 O at 1.49 Å, where Y had 6 O at 2.25 to 2.33 Å (of which 4 O are now 4.09 to 4.34 Å away), and lies 2.3 Å off the site.", "The defect's own relaxation in HSE06 gained 0.04 eV at +1, 0.03 eV at 0, 0.03 eV at −1, 0.02 eV at −2 and 0.02 eV at −3.", "At a charge of −2 the defect can capture a hole from the valence-band top, which frees 5.18 eV. The atoms then move, by 2.7 amu^½ Å in mass-weighted distance, and give 1.46 eV to phonons, so the emission peaks at 3.72 eV. Of that relaxation, 0.34 eV is the correction for the cell's size, mostly for the ions' polarisation beyond it. The motion and its forces are only those within the cell. By the forces that set off that motion, the phonons' mean energy is 97 meV, and so the Huang–Rhys factor is 15. That makes the band 0.89 eV wide at half its height in the cold, and 0.91 eV at 300 K. The two states' parabolas cross 2.4 eV up, which is the classical barrier to capture without light. Any error in HSE06's gap passes into these energies. Stiff modes rule the phonons' mean energy, so the Huang–Rhys factor is a lower bound. In our one test, HSE06 put the emission of C in GaN 0.6 eV too low.", "The levels on the other site are only for information, and are from r²SCAN's energies in the first supercell, counted from HSE06's valence-band top. On Y1 it costs 0.34 eV more in mid-gap, and has (+1/−1) at 3.84 eV; (−1/−3) at 4.83 eV.", "At a charge of −2 and −3 it has moved so far that it is really an interstitial beside a vacancy. Only the nearest neighbours are listed, so longer bonds may be left out. An element's sites are numbered in the order in which the structure lists them.", "The charge −2 is stable by only 0.01 eV, which is within this method's error, so it may not be stable at all. In the study in r²SCAN, the last electron at a charge of −3 is bound hardly more deeply, if at all, than one that traps itself in the perfect crystal, which gains perhaps 0.41 eV with its self-interaction avoided. So it may belong or pass to the host, and that charge may not be stable. HSE06 often makes so wide a gap too narrow, by a few tenths of an eV or, in the widest, by over 2 eV, so levels may lie further from one edge or both than is given, and one just inside the true gap may be missed.", "The functionals r²SCAN, HSE06 and DD-RSH-CAM agree that this defect can turn positive (a donor level) or negative (an acceptor level), and that it is stable at a charge of +1, −1, −2 and −3. A level counts here however deep it is, and needn't dope the crystal. Of the levels that can be compared, (+1/−1) differs most: r²SCAN, HSE06 and DD-RSH-CAM put it 63%, 65% and 68% of the way up their gaps, and differ by 5% of the gap. These results aren't independent: each hybrid starts from r²SCAN's structures and spins and tries no other charge, and r²SCAN takes HSE06's band edges.", "Across a series of dopants on Y's site in this crystal, r²SCAN, HSE06 and DD-RSH-CAM mostly agree on the trend of the levels that all three give as values. Among 10 dopants, 11 pairs of those levels have the same charges and lie at least 5% of the gap apart in some functional, and all three put 9 of these pairs in the same order. That leaves out any level that one of them doesn't settle, on which they may agree less. On whether a dopant can turn positive, negative, both or neither anywhere in the gap, they agree for 6 of the 8 whose stable charges all three give.", "The remaining notes are on the crystal's structure and ground state.", "Only estimates put some other structures of this formula higher, so one may still be lower. They rest partly on a stored DFT result in ABINIT's r²SCAN, shifted by a fit to the scale of our DFT code's r²SCAN, and partly on structures that a learned potential relaxed, and DFT didn't."]}, "run_times": {"this_property": ["Our DFT code, r²SCAN single point (40 atoms, 3×3×3 k-mesh): 11 s on 4 vCPUs (Intel Xeon 6975P-C).", "Our DFT code, HSE06 single point with band energies (40 atoms, 2×2×2 k-mesh, bands at 2 k-points): 1.7 min on 16 vCPUs (AMD EPYC).", "Our DFT code, r²SCAN single point with band energies (40 atoms, 32 k-points, bands at 4 k-points): 79 s on 4 vCPUs (AMD EPYC 7R43).", "Our DFT code, r²SCAN DFPT Γ-point phonons, permittivity and Born charges with their ground state (40 atoms, 3×3×3 k-mesh, further k-points of its own for the field's response): 6 s on one H100 GPU.", "pydefect, finite-size charge corrections, 59 runs: 2 to 4 s each on 4 vCPUs, summing to 2.2 min.", "Its runs, timed or not, include those on the perfect crystal, and the semilocal search for the defect's structures."]}}